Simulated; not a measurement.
{"material": "amorphous Fe₈₅B₁₀C₅", "nominal_atomic_percent": {"B": 10.0, "C": 5.0, "Fe": 85.0}, "how_its_cells_were_made": "The learned potential PET-OMat-S 1.0 cooled 4 melts of about 100 atoms (starting temperature 2300 to 2500 K) at 64 to 69 K/ps, with its pressure corrected to DFT's, to 45% of their starting temperature, and then to 300 K in a few ps. VASP, in r²SCAN at one k-point, with collinear spin from a ferromagnetic start, then relaxed each glass's atoms and volume at 0 K. So fast a quench leaves more disorder than a real glass has, and the composition may really crystallise or unmix.", "cell": "Number 2 of 4. One cell's values scatter about the glass's.", "atoms_in_the_cell": {"B": 10, "C": 5, "Fe": 85}, "structure": {"method": "A learned potential's quench, relaxed in r²SCAN by VASP.", "cubic_cell_side_angstrom": 10.316, "positions_angstrom": {"B": [[5.12, 5.2, 3.36], [1.56, 0.14, 4.55], [9.64, 7.39, 2.93], [5.36, 5.68, 10.22], [0.69, 8.84, 7.52], [5.36, 9.96, 7.36], [4.94, 4.72, 5.0], [6.86, 2.41, 8.15], [7.39, 3.16, 0.82], [2.45, 3.84, 6.32]], "C": [[0.32, 1.89, 7.01], [4.55, 2.12, 1.15], [7.81, 8.07, 6.45], [2.93, 6.99, 6.12], [7.79, 8.3, 9.91]], "Fe": [[3.15, 5.56, 9.64], [7.08, 5.35, 4.29], [10.31, 5.48, 2.08], [2.56, 9.81, 8.26], [7.24, 0.25, 8.4], [6.75, 9.96, 0.55], [6.34, 9.31, 5.68], [8.66, 9.87, 6.2], [6.51, 1.84, 2.12], [3.99, 7.66, 9.61], [5.9, 1.82, 10.07], [3.08, 1.23, 3.69], [1.76, 2.17, 5.32], [4.16, 2.79, 5.73], [9.5, 5.66, 4.44], [0.37, 9.04, 1.69], [5.47, 6.01, 8.15], [2.22, 4.69, 1.77], [1.25, 7.0, 3.55], [0.76, 5.4, 10.11], [7.59, 6.28, 9.35], [8.68, 1.89, 7.03], [3.63, 0.26, 6.09], [1.98, 7.17, 7.9], [5.75, 6.79, 5.7], [8.27, 8.62, 2.04], [3.45, 1.42, 9.84], [4.83, 1.52, 7.87], [8.4, 1.94, 9.82], [9.87, 1.61, 4.8], [9.92, 5.9, 8.06], [8.0, 7.78, 4.43], [2.53, 2.21, 1.63], [0.54, 3.66, 3.63], [6.44, 9.57, 2.99], [7.96, 6.14, 6.62], [10.31, 3.09, 8.8], [2.09, 7.14, 1.13], [6.45, 1.41, 6.21], [1.71, 4.68, 7.96], [6.53, 8.25, 8.09], [0.85, 8.52, 9.59], [4.33, 3.82, 0.45], [1.39, 5.81, 5.71], [5.97, 7.17, 3.12], [4.05, 3.67, 8.33], [0.16, 3.78, 6.35], [2.19, 2.03, 7.72], [9.06, 9.73, 10.26], [4.22, 8.19, 7.0], [2.63, 9.61, 0.58], [8.8, 4.57, 0.19], [9.45, 7.17, 0.41], [7.76, 0.94, 4.2], [6.22, 7.49, 0.57], [6.17, 4.02, 6.66], [5.3, 0.98, 4.22], [6.33, 4.73, 1.68], [4.38, 9.01, 4.29], [3.59, 6.73, 4.22], [4.37, 3.18, 2.87], [2.81, 4.34, 4.24], [4.32, 8.38, 1.81], [0.13, 3.1, 1.17], [1.98, 8.54, 5.57], [4.25, 6.01, 1.64], [2.33, 9.17, 3.09], [8.29, 4.07, 7.95], [0.8, 1.05, 2.74], [6.45, 4.03, 9.46], [4.82, 9.8, 9.44], [3.79, 5.41, 6.58], [6.27, 3.16, 4.2], [8.35, 3.55, 5.26], [8.99, 8.28, 8.23], [10.03, 7.68, 6.01], [10.06, 0.36, 8.37], [2.05, 3.33, 9.93], [0.81, 0.15, 6.34], [8.08, 6.19, 2.23], [8.85, 0.78, 1.95], [8.44, 3.51, 2.73], [0.82, 0.94, 0.11], [4.5, 0.4, 1.85], [10.01, 9.38, 4.04]]}}, "density": {"method": "The volume that VASP's r²SCAN gave after the learned potential's quench.", "known_error": "Against 31 measured amorphous metals it was 3% high on average, and its root-mean-square error in a change was 9%.", "g_per_cm3": 7.43}}